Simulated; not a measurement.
{"formula": "C13H12N4O2S2", "space_group": "P-1", "property": "refractive index and optical absorption", "method": {"name": "r²SCAN+rVV10 by independent particles, moved to HSE06's gap, without excitons, local fields, phonons or spin–orbit coupling", "program": "dft", "known_error": "In our tests on three crystals of molecules or rare-gas atoms the refractive index was 6 to 9% too high, partly because their relaxed cells are denser than the measured ones."}, "notes": ["Local fields, which are strong in a molecule or a molecular ion, would lower the index most along its bonds, and can halve the birefringence, though they hardly changed a carbonate's.", "The onsets rest on HSE06's gap, which is too narrow in such crystals, and leave out excitons, which lower a real edge and so take back much of that error, or reverse it. In our two tests, that gap lay 0.3 and 0.4 eV above the measured edge of absorption.", "Coordinates of k are in the reciprocal axes of the conventional cell.", "The remaining notes are on the crystal's structure and ground state.", "In a crystal of molecules, the gap in r²SCAN+rVV10 was typically 35 to 45% narrower than by G₀W₀ in our tests."], "values": {"refractive_index_at_long_wavelengths": 1.85, "electronic_permittivity": 3.4, "refractive_index_at_589_nm": 1.9, "refractive_index_at_589_nm_by_polarisation": {"at 50° from c": 1.73, "at 31° from a": 1.88, "at 47° from b": 2.07}, "birefringence_at_long_wavelengths": 0.296, "birefringence_at_589_nm": 0.34, "abbe_number": 21, "onset_of_direct_absorption_at_1_per_μm_eV": 3.92, "onset_above_band_gap_eV": 0.01, "onset_of_direct_absorption_at_10_per_μm_eV": 4.36, "direct_absorption_at_589_nm_per_μm": 0, "efficiency_of_an_ideal_solar_cell_0.5_μm_thick_by_direct_absorption_percent": 0.1}, "structure": {"cell": {"a": 5.853, "b": 9.454, "c": 12.575, "alpha": 72.33, "beta": 86.47, "gamma": 80.44}, "sites": [["C", "2i", 0.0132, 0.0983, 0.3084], ["C", "2i", 0.0462, 0.1629, 0.3969], ["C", "2i", 0.0979, 0.2777, 0.5722], ["C", "2i", 0.1175, 0.6971, 0.4776], ["C", "2i", 0.1601, 0.2813, 0.8747], ["C", "2i", 0.1475, 0.9594, 0.813], ["C", "2i", 0.1433, 0.7555, 0.565], ["C", "2i", 0.1297, 0.5142, 0.1106], ["C", "2i", 0.2638, 0.139, 0.4455], ["C", "2i", 0.2861, 0.1952, 0.5334], ["C", "2i", 0.3042, 0.984, 0.8913], ["C", "2i", 0.2814, 0.3694, 0.1181], ["C", "2i", 0.2967, 0.5647, 0.3543], ["H", "2i", 0.1215, 0.3221, 0.6398], ["H", "2i", 0.2235, 0.9697, 0.9735], ["H", "2i", 0.1859, 0.2914, 0.0976], ["H", "2i", 0.1776, 0.4825, 0.3719], ["H", "2i", 0.2422, 0.6575, 0.2797], ["H", "2i", 0.312, 0.7385, 0.6016], ["H", "2i", 0.3479, 0.3154, 0.2026], ["H", "2i", 0.4111, 0.0769, 0.4143], ["H", "2i", 0.4521, 0.1762, 0.5732], ["H", "2i", 0.4285, 0.3888, 0.0608], ["H", "2i", 0.463, 0.9037, 0.8977], ["H", "2i", 0.471, 0.51, 0.3422], ["O", "2i", 0.0752, 0.9764, 0.1892], ["O", "2i", 0.3115, 0.6188, 0.447], ["N", "2i", 0.0203, 0.7629, 0.0658], ["N", "2i", 0.182, 0.0152, 0.2708], ["N", "2i", 0.196, 0.8826, 0.7426], ["N", "2i", 0.1844, 0.6458, 0.0579], ["S", "2i", 0.1419, 0.4751, 0.8244], ["S", "2i", 0.4004, 0.1671, 0.8415]], "relaxed_in": "r²SCAN+rVV10", "starting_structure": "a measured one from the Crystallography Open Database"}, "ground_state": {"method": "r²SCAN+rVV10", "program": "dft", "energy_above_hull_meV_per_atom": 303, "magnetic_order": "none"}, "notes_on_the_results": {"notes": ["Every transition is moved up by 0.84 eV, which makes the least direct gap 3.91 eV, as in HSE06. That is also its band gap.", "The transition across r²SCAN+rVV10's least direct gap, at the zone-boundary point k = (0.5, 0.5, 0.5), is weak: its Kane energy 2|p|²/m is 0.12 eV, as a mean over polarisations. The first transition at that point whose mean Kane energy is 1 eV or more lies 0.92 eV higher.", "Some polarisation reaches 1 per μm at 3.91 eV, and at 4.38 eV all of them do, a spread of 0.47 eV. The first polarisation lies at 33° from a and the last at 50° from c, 89° apart.", "Up to 11 eV, the mean ε₂, smoothed by 0.1 eV, has peaks of 4.4 at 4.9 eV, 2.9 at 6.1 eV, 4.1 at 6.6 eV and 2.1 at 7.7 eV.", "The remaining notes are on the crystal's structure and ground state.", "Its volume ends 8% smaller than in the measured structure from which it began. The calculation leaves out thermal and zero-point expansion."]}, "run_times": {"this_property": ["HSE06 single point with band energies (66 atoms, 12 k-points, bands at 4 k-points): 42 s on 32 vCPUs (Intel Xeon).", "r²SCAN+rVV10 single point with independent-particle optics (66 atoms, 30 k-points, 267 bands, k·p interpolation between the k-points): 90 s on 16 vCPUs (Intel Xeon).", "r²SCAN+rVV10 single point with independent-particle optics (66 atoms, 30 k-points, 1 k-point for the optics, 92 empty bands): 81 s on 16 vCPUs (Intel Xeon).", "Together these used 68 vCPU-minutes."]}}